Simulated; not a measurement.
{"step": "CH3CH2OH* + Cl* → CH3CH2O* + HCl*", "face": "Ru(0001)", "about": "Part of a network of reactions for the thermal atomic layer deposition of Ru on itself. The slab was cut from the crystal at rev-vdW-DF2's lattice (a = 2.711, c = 4.276 Å), and is 6.4 Å thick, with its lowest 50% of atoms held. In rev-vdW-DF2's tests of this slab with Cl, CO and an adatom, a finer k-mesh than the energies' moved an energy of adsorption by up to 0.01 eV (0.5%), a wider cell (where the site was the same) by 0.01 eV (0.6%), and more held layers by 0.07 eV (3.3%), where the percentages are of those energies' mean size.", "method": "Plane-wave PAW DFT in our DFT code. rev-vdW-DF2 made the structures and vibrations, from starts that learned potentials proposed, and r²SCAN+rVV10, optB88-vdW and RPBE are single points on those structures. optB88-vdW is close kin to rev-vdW-DF2, so their agreement shows little, and RPBE has no dispersion, so it binds large fragments too weakly. A star marks what is adsorbed. Each fragment is alone in its cell on a clean face, where a film that grows is crowded and rough. Energies are electronic, with no zero-point energy unless they say so. The slab is Ru64, with its lowest 32 atoms held, in a cell of 1.02 nm² by 25 Å, with a dipole correction. Its k-mesh is 2×2 shifted for structures and 3×3 shifted for energies, which are extrapolated from a Gaussian smearing of 0.2 eV. Each energy had a search for lower electronic states. rev-vdW-DF2's also tested for a magnet, and the other methods have spin only where it found one. Wavenumbers are with the slab held still, so by the reduced mass the stretch of a bond to one of its atoms is too low, by up to about half where that atom is much the lighter. Reactants and products are each at their lowest found, and apart, from runs that aren't among those timed here. Atoms count as bonded within 1.22 times the sum of their covalent radii plus 0.1 Å, and hollows of different stacking aren't told apart.", "search": "The learned potential PET-MAD began 18 scans and 40 guesses with the bonds half made, and refined the lowest, which it also tried at 24 other places. Another learned potential climbed from 32 copies of the lowest tops. DFT tried 2 of the lowest paths, and a lower one may exist. Moves between sites and conformers are taken to be faster than the step. One calculator jumped between all these structures, which is the likely cause of any warning on its trajectory's energy.", "known_errors": ["Against 15 barriers of small molecules on Ru, Rh, Ir and NiAl, derived from measurements (three are those of functionals that match molecular beams, one of them RPBE), the mean absolute error was 0.41 eV (46% of the mean size) in rev-vdW-DF2, 0.50 (55%) in r²SCAN+rVV10, 0.35 (39%) in optB88-vdW and 0.16 (18%) in RPBE. On average rev-vdW-DF2 put the 7 from the gas 0.56 eV (77%) too low, the 5 splittings on the surface 0.29 eV (31%) too low and the 3 recombinations 0.28 eV (22%) too high. In rev-vdW-DF2, 29 differences between them of over 0.2 eV (0.87 on average) were 58% off, and 86% had the right sign. So rev-vdW-DF2 missed our pass mark (0.2 eV and 25%, with differences under 50% off and 85% right in sign). RPBE met it. Trends between faces are barely tested. No measured case had a halogen, a precursor or a large ligand, or was on Mo or a silicide.", "A random 162 steps were searched again on PET-MAD alone, about three times as hard and from another seed. In rev-vdW-DF2 its top was over 0.1 eV lower (about 14% of a typical barrier) in 24, and that much higher in 11. Only 10 of the lower ones were converged saddles that lead to the products, and those were at most 0.5 eV lower.", "As a test of the program alone, VASP made r²SCAN+rVV10 single points on the same structures for 1099 steps of smaller fragments without spin. Its barriers differed from our DFT code's by a mean 0.004 eV (0.6% of their mean size), and by at most 0.03."], "outcome": "The top is a saddle that was converged on DFT's forces, with a negative curvature along its mode. DFT relaxations from its two sides gave the structures before and after it. Those could stop at 0.05 eV/Å, so either may be a shelf and no true minimum.", "top_above_the_reactants_eV": {"r²SCAN+rVV10": 1.95, "optB88-vdW": 1.77, "RPBE": 1.83}, "reaction_energy_eV": {"rev-vdW-DF2": 1.26, "r²SCAN+rVV10": 1.35, "optB88-vdW": 1.22, "RPBE": 1.25, "range": "0.13 eV, 10% of their mean size (0.13 eV without RPBE)", "signs": "agree"}, "rates": {"about": "By transition-state theory, at kT/h over the highest in free energy of the top and the two sides, with no tunnelling, diffusion or count of equivalent paths. Where two fragments meet, a constant is per site, and is to be multiplied by both coverages. The adsorbate's atoms vibrate harmonically on a rigid slab, with imaginary modes and those under 50 cm⁻¹ raised to that, which understates the entropy of what is loosely bound.", "°C": [200, 300, 400], "forward": {"rev-vdW-DF2_zero_point_change_to_the_top_eV": -0.19, "rev-vdW-DF2_prefactor_over_the_top_at_300_°C_per_s": "4.3e+13", "log10_rate_constant_per_s": {"rev-vdW-DF2": [-3.8, -0.7, 1.5], "r²SCAN+rVV10": [-5.1, -1.8, 0.6], "optB88-vdW": [-3.3, -0.3, 1.9], "RPBE": [-3.9, -0.8, 1.4], "range": [1.8, 1.5, 1.3], "range_without_RPBE": [1.8, 1.5, 1.3]}}, "backward": {"rev-vdW-DF2_zero_point_change_to_the_top_eV": -0.09, "rev-vdW-DF2_prefactor_over_the_top_at_300_°C_per_s": "4.7e+12", "log10_rate_constant_per_s": {"rev-vdW-DF2": [7.5, 8.4, 9.1], "r²SCAN+rVV10": [7.2, 8.2, 8.9], "optB88-vdW": [7.6, 8.5, 9.2], "RPBE": [7.3, 8.3, 9.0], "range": [0.4, 0.3, 0.3], "range_without_RPBE": [0.4, 0.3, 0.3]}}}, "in_rev-vdW-DF2": {"apart": {"CH3CH2OH*": "O to 1 Ru", "Cl*": "Cl to 3 Ru", "CH3CH2O*": "O to 3 Ru", "HCl*": "Cl to 1 Ru"}, "along_the_path": {"before": {"eV_against_the_top_on_the_structures_mesh": -1.87, "parting_O8–H9_Å": 0.98, "forming_H9–Cl10_Å": 2.29, "bonded": "O to 1 Ru; Cl to 3 Ru"}, "top": {"eV_against_the_top_on_the_structures_mesh": 0.0, "parting_O8–H9_Å": 3.83, "forming_H9–Cl10_Å": 1.31, "bonded": "O to 1 Ru; Cl to 1 Ru"}, "after": {"eV_against_the_top_on_the_structures_mesh": -0.08, "parting_O8–H9_Å": 4.09, "forming_H9–Cl10_Å": 1.31, "bonded": "O to 1 Ru; Cl to 1 Ru"}}, "at_the_top": {"bonds_to_the_slab_Å": {"O8–Ru(s)": [1.97], "Cl10–Ru(s)": [2.57]}, "own_bonds_Å": {"C1–C5": 1.52, "C5–H7": 1.15, "C5–O8": 1.39, "H9–Cl10": 1.31}, "bader_charge_e": -0.41, "bader_charges_e": {"C1": 0.02, "C5": 0.55, "O8": -0.99, "Cl10": -0.25}, "work_function_eV": {"clean": 5.3, "with_it": 4.51}, "d_band_centre_of_the_bonded_atoms_when_clean_eV": -1.46, "largest_move_of_a_slab_atom_Å": 0.07, "wavenumbers_cm-1": "150i 41 45 52 61 88 130 136 206 282 300 381 486 736 877 1014 1045 1082 1189 1286 1343 1366 1394 1414 2358 2547 2783 2873 2968 3022", "structure_Å": "C1 0.00 0.00 3.22; H2 0.94 0.10 3.79; H3 0.05 0.72 2.37; H4 -0.85 0.29 3.85; C5 -0.18 -1.42 2.71; H6 -0.15 -2.15 3.55; H7 0.73 -1.69 2.07; O8 -1.38 -1.58 2.01; H9 -4.37 -3.90 2.59; Cl10 -3.08 -4.15 2.60; Ru(s) -1.50 -1.69 0.06; Ru(s) -2.89 -4.07 0.03"}}, "run_times": ["a search for a fragment's poses with the learned potential PET-MAD (73 atoms): 153 s on 16 vCPUs (AMD EPYC).", "a search for a step's saddles with the learned potential PET-MAD (74 atoms): 728 s on 16 vCPUs (AMD EPYC).", "rev-vdW-DF2 search for a saddle and its ends in our DFT code, with the learned potential PET-MAD choosing the steps, 2 runs (74 atoms): 647 to 726 s each on 16 vCPUs (AMD EPYC).", "rev-vdW-DF2 relaxation of a slab in our DFT code (64 atoms): 29 s on 16 vCPUs (AMD EPYC).", "rev-vdW-DF2 single point on a slab in our DFT code, with a search for lower electronic states, 3 runs (64 to 74 atoms): 18 to 319 s each on 16 vCPUs (AMD EPYC).", "r²SCAN+rVV10 single point on a slab in our DFT code, with a search for lower electronic states, 2 runs (64 to 74 atoms): 115 to 169 s each on 16 vCPUs (AMD EPYC).", "optB88-vdW single point on a slab in our DFT code, with a search for lower electronic states, 2 runs (64 to 74 atoms): 35 to 82 s each on 16 vCPUs (AMD EPYC).", "RPBE single point on a slab in our DFT code, with a search for lower electronic states, 2 runs (64 to 74 atoms): 31 to 66 s each on 16 vCPUs (AMD EPYC).", "searches for saddles and their ends with a learned potential, and not DFT (74 atoms): 43 s on one shared H100.", "rev-vdW-DF2 force constants of an adsorbate by finite differences in our DFT code, 2 runs (74 atoms): 428 to 763 s each on 16 vCPUs (AMD EPYC)."]}